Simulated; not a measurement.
{"formula": "CdPuF6", "space_group": "Fm-3m", "property": "band gap", "method": {"name": "HSE06, without phonons or spin–orbit coupling", "program": "dft", "known_error": "We have no test on such magnets, and in our tests on four magnetic dioxides of actinides HSE06 missed the measured gap by 0.3 eV on average."}, "notes": ["Whether the gap is direct is judged in the zone of the magnetic cell, which is twice as large as the crystal's primitive cell and folds its bands.", "Spin–orbit coupling, which is left out, splits a partly filled f shell, and may change this gap markedly.", "The remaining notes are on the crystal's structure and ground state.", "A partly filled 5f shell has several states in r²SCAN, and a calculation can end in one that is up to 0.1 eV per atom above the lowest, with another gap and another ranking of the magnetic orders.", "r²SCAN puts the filled 5f levels of plutonium too high and the empty ones too low, so the real gap may be much wider than r²SCAN's, as it was by 1.5 to 2 eV in our tests of three dioxides.", "r²SCAN can choose the wrong magnetic order, or give one to a crystal that really has none."], "caution": "The crystal's structure or ground state is in some doubt; see the notes after the results.", "values": {"band_gap_eV": 3.96, "gap_type": "direct", "least_direct_gap_eV": 3.96, "band_gap_with_spin_orbit_eV": null}, "structure": {"cell": {"a": 8.727}, "sites": [["Cd", "4a", 0, 0, 0], ["Pu", "4b", 0.5, 0.5, 0.5], ["F", "24e", 0.2539, 0, 0]], "relaxed_in": "r²SCAN", "starting_structure": "a calculated one from the Open Quantum Materials Database"}, "ground_state": {"method": "r²SCAN", "program": "dft", "energy_above_hull_meV_per_atom": 103, "band_gap_eV": 1.13, "band_gap_with_spin_orbit_eV": 0.87, "magnetic_order": "antiferromagnetic"}, "notes_on_the_results": {"notes": ["HSE06 with spin–orbit coupling isn't set up here for magnets. The change that the coupling makes in r²SCAN would leave a gap of 3.71 eV, but what it does to this partly filled shell there needn't hold in HSE06.", "The remaining notes are on the crystal's structure and ground state.", "The ground state's moments on plutonium are the spins alone, without the orbital moments that spin–orbit coupling brings. The real moments on plutonium, and their order, may be quite different, or they may vanish."]}, "run_times": {"this_property": ["HSE06 single point, 2 runs (16 atoms, 32 k-points, spin-polarised): 99 s to 2.3 min each on 16 vCPUs (Intel Xeon).", "PBEsol+U single point, 2 runs (16 atoms, 8 k-points, spin-polarised): 10 to 12 s each on 4 vCPUs (Intel Xeon).", "PBEsol+U search for the lowest filling of the orbitals (16 atoms, 8 k-points, spin-polarised, light settings): 44 s on 4 vCPUs (Intel Xeon).", "Together these used 67 vCPU-minutes."]}}